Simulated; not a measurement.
{"formula": "LiLa2HO3", "space_group": "Immm", "property": "surface energy and band edges", "of": {"face": "(1 0 1)", "termination": "half a plane of LiO, with O at 0.61 Å beneath it as cut"}, "method": {"name": "r²SCAN on a slab, with HSE06 for the band edges that are marked so", "program": "dft", "known_error": "In our tests on ten faces, ionisation energies were on average 0.4 eV off in HSE06 and 0.8 in r²SCAN, and up to 1.1 and 1.7 too low (MgO), and seven faces' affinities 0.3 and 0.4 eV off on average, and up to 0.9 and 1.2; the surface energy is untested."}, "notes": ["The cut leaves half of one plane on each side, and a face that ends in a whole plane can have very different values.", "The cut breaks 23.8 La–O (2.51 to 2.65 Å), 4.0 Li–H (1.78 Å) and 4.0 Li–O (2.28 Å) bonds per nm², for the two new faces together.", "The slab is bare and stoichiometric. A learned potential (PET-OMat) chose its cut and starting positions, from which r²SCAN relaxed it, with its middle held. A reconstruction may have been missed.", "The remaining notes are on the crystal's structure and ground state.", "The gap in r²SCAN is typically 20 to 30% too narrow, by our tests."], "values": {"surface_energy_J_per_m2": 1.03, "ionisation_energy_eV": 4.63, "electron_affinity_eV": 2.26, "ionisation_energy_hse06_eV": 5.13, "electron_affinity_hse06_eV": 2.0, "gap_at_face_eV": 2.36, "tensile_surface_stress_averaged_over_directions_N_per_m": -0.3, "outer_atoms_move_out_from_slab_middle_A": {"Li": 0.15, "O": -0.09}}, "structure": {"cell": {"a": 3.569, "b": 3.77, "c": 12.906}, "sites": [["Li", "2a", 0, 0, 0], ["La", "4i", 0, 0, 0.3636], ["O", "2d", 0.5, 0, 0.5], ["O", "4i", 0, 0, 0.1768], ["H", "2b", 0, 0.5, 0.5]], "relaxed_in": "r²SCAN", "starting_structure": "a calculated one from the Materials Project", "slab": {"atoms": 84, "thickness_A": 20.6, "surface_cell": {"a": 3.77, "b": 13.39, "gamma": 90.0}}}, "ground_state": {"method": "r²SCAN", "program": "dft", "energy_above_hull_meV_per_atom": 0, "magnetic_order": "none"}, "notes_on_the_results": {"notes": ["Another cut of this face gives 0.93 J/m², as the mean of its two sides."]}, "run_times": {"this_property": ["The learned potential PET-OMat, first guess at the structure, which DFT may not use (7 atoms): 12 s on 4 vCPUs (AMD EPYC).", "The learned potential PET-OMat, screening and relaxations of candidate slabs, 3 runs (at most 128 atoms): from 30 s (1 face) to 3.0 min (12 faces) on 16 vCPUs (AMD EPYC), summing to 4.6 min.", "r²SCAN single point, 10 runs (cell with vacuum): from 13 s (56 atoms, 4 k-points) to 44 s (84 atoms, 9 k-points) on 16 vCPUs (AMD EPYC), summing to 4.6 min.", "r²SCAN single point, 12 runs: from 8 s (7 atoms, 126 k-points) to 36 s (28 atoms, 18 k-points, cell with vacuum) on 4 vCPUs (AMD EPYC), summing to 3.3 min.", "r²SCAN relaxation in a fixed cell, 9 runs (cell with vacuum): from 8 s (21 atoms, 25 k-points, 3 steps) to 1.7 min (84 atoms, 9 k-points, 9 steps) on 16 vCPUs (AMD EPYC), summing to 6.5 min.", "r²SCAN relaxation in a fixed cell (14 atoms, 25 k-points, cell with vacuum, 5 steps): 12 s on 4 vCPUs (AMD EPYC).", "r²SCAN single point with band energies, 5 runs (cell with vacuum): from 12 s (21 atoms, 36 k-points, bands at 44 k-points) to 1.7 min (84 atoms, 9 k-points, bands at 20 k-points) on 16 vCPUs (AMD EPYC), summing to 5.5 min.", "r²SCAN single point with band energies, 2 runs (7 atoms, bands at 1 k-point): 5 s (144 k-points) and 5 s (72 k-points) on 4 vCPUs (AMD EPYC).", "HSE06 single point with band energies (7 atoms, 144 k-points, bands at 1 k-point): 10 s on 16 vCPUs (AMD EPYC).", "HSE06 single point, 5 runs (cell with vacuum): from 18 s (14 atoms, 16 k-points) to 59 s (56 atoms, 4 k-points) on 16 vCPUs (AMD EPYC), summing to 3.6 min.", "Together these used 6.9 vCPU-hours.", "These runs were for 5 cuts of its faces together."]}}